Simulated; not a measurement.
{"formula": "Rh6SiB2", "space_group": "Immm", "property": "plasma frequency and Fermi velocity", "method": {"name": "r²SCAN", "program": "The DFT code and BoltzTraP2 26.3.1", "known_error": "In our tests on 28 metals, its plasma frequencies missed the measured ones by 13% in the median and were mostly too high, most of all in the magnets Fe and FeSn, at 1.7 and 2.6 times the measured."}, "notes": ["BoltzTraP2 interpolated the bands from 3187 irreducible k-points. The sums over the Fermi surface are at 300 K, without spin–orbit coupling. The plasma frequency is Drude's, unscreened. All electrons are taken to have one mean free path λ, which isn't calculated. Correlations that make electrons heavier are left out."], "structure": {"cell": {"a": 7.156, "b": 7.385, "c": 8.028}, "sites": [["Rh", "8l", 0, 0.189, 0.2364], ["Rh", "8m", 0.3136, 0, 0.3222], ["Rh", "8n", 0.2904, 0.187, 0], ["Si", "2a", 0, 0, 0], ["Si", "2c", 0.5, 0.5, 0], ["B", "4g", 0, 0.3563, 0], ["B", "4j", 0.5, 0, 0.1149]], "relaxed_in": "r²SCAN", "starting_structure": "a calculated one from the Alexandria database"}, "values": {"plasma_frequency_eV": 2.76, "rms_fermi_velocity_1e5_m_per_s": 2.01, "resistivity_times_mean_free_path_1e-16_ohm_m2": 14.3, "lowest_plasma_frequency_eV": 2.37, "highest_plasma_frequency_eV": 3.12, "resistivity_times_mean_free_path_along_best_axis_1e-16_ohm_m2": 11.7, "resistivity_times_mean_free_path_along_worst_axis_1e-16_ohm_m2": 18.1}, "ground_state": {"method": "r²SCAN", "program": "dft", "energy_above_hull_meV_per_atom": 66, "magnetic_order": "none"}, "notes_on_the_results": {"notes": ["The plasma frequency is 3.12 eV along a, 2.74 along b and 2.37 along c, with a root mean square of 2.76. On their own k-mesh, these sums have 0.85 states per eV and atom at the Fermi level.", "The resistivity times λ is 11.7 × 10⁻¹⁶ Ω m² along a, 14.5 along b and 18.1 along c, with a harmonic mean of 14.3."]}, "run_times": {"this_property": ["r²SCAN single point with band energies, 13 runs (18 atoms, 6×6×6 k-mesh): from 14 s (bands at 171 k-points) to 50 s (bands at 797 k-points) on 16 vCPUs, summing to 5.9 min.", "BoltzTraP2, band interpolation and Boltzmann transport, 4 runs (18 atoms, 10 bands): from 3 s (64 irreducible k-points) to 8 s (1,166 irreducible k-points) on 4 vCPUs (AMD EPYC), summing to 18 s.", "BoltzTraP2, band interpolation and Boltzmann transport (18 atoms, 10 bands, 3,187 irreducible k-points): 31 s on 32 vCPUs (AMD EPYC).", "Together these used 1.9 vCPU-hours."]}}